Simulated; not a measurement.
{"title": "On β-ZrF₄(100) with one added ZrF₄ unit, Zn(C₂H₅)₂ hands one C₂H₅ to one Zr atom, and leaves with one of the surface's halogen atoms", "sort": "barrier of a ligand exchange", "process": "A model of a step in thermal atomic layer etching. Materials and reagents are varied systematically, so this pair needn't be a known or workable etch.", "equation": "F* + Zn(C₂H₅)₂ → C₂H₅* + ZnF(C₂H₅)", "notation": "A star marks what is bound to the surface. Each gas is the one written molecule, though some would condense or form dimers, as those of Al and Ga do strongly.", "surface": "β-ZrF₄(100) with one added ZrF₄ unit. The reacting atom is the added Zr. It starts with 6 F as neighbours, of which 2 F are terminal. Only paths that hand the ligand to that atom were searched. A deeper search found a form 0.06 eV lower in r²SCAN+rVV10, from which no path was sought.", "series": [{"series": "On fluorides and fluorinated surfaces, Zn(C₂H₅)₂ hands one C₂H₅ to a metal atom, and leaves with one of the surface's halogen atoms", "what_changes": "the surface", "here": "β-ZrF₄(100) with one added ZrF₄ unit"}, {"series": "On surfaces of ZrF₄, Zn(C₂H₅)₂ hands one C₂H₅ to a metal atom, and leaves with one of the surface's halogen atoms", "what_changes": "the face or the site", "here": "β-ZrF₄(100) with one added ZrF₄ unit"}, {"series": "On β-ZrF₄(100) with one added ZrF₄ unit, ZnL₂ hands one L to one Zr atom, and leaves with one of the surface's halogen atoms", "what_changes": "the ligand L", "here": "C₂H₅"}], "method": {"slab": "The slab was cut from the crystal, at r²SCAN+rVV10's lattice, as a stoichiometric and nonpolar one whose ending the learned potential PET-MAD chose. Both its sides were relaxed in r²SCAN+rVV10 before its lowest atoms were held. One formula unit was then put on top, in the lowest place that the potential found, as a model of a rough surface. A search with that potential then led to a lower form of its top, which DFT confirmed and relaxed. For this record DFT relaxed all but the 54 held atoms of the slab's 165 (Zr₃₃F₁₃₂), in a periodic cell of 12.59 by 12.59 Å at 75° (1.54 nm²) that is 30 Å high.", "dft": "Plane-wave PAW DFT, with a cutoff of 570 eV (around which the plane waves fade out), the Γ point alone, Gaussian smearing of 0.02 eV and a dipole correction. Each gas is one molecule in a box, at the same cutoff. Structures were converged on r²SCAN+rVV10's own forces, to 0.03 eV/Å unless a doubt says otherwise, by our optimiser, in which a learned potential only chooses the next point. Each energy is then a single point with a search for lower electronic states, magnetic ones included. The values in HSE06-D3(BJ), rev-vdW-DF2, RPBE and ωB97M-V are such single points on r²SCAN+rVV10's structures, and not those methods' own minima or saddles. RPBE has no dispersion term, so can put a state that dispersion binds, as it does a large adsorbed molecule, far too high.", "search": "Paths were searched with the potential PET-MAD (PET-MAD-S 1.6, learned from r²SCAN without spin), with D3(BJ) added. From 28 choices of reacting atoms it relaxed 208 poses with the bonds half made, tried to climb from 44 of them to saddles, and drove the bonds from 20 other starts, and found 32 paths, repeats included. The choices were of these sorts: Zn goes to a terminal F of the same Zr atom; Zn goes to a terminal F that isn't bonded to that Zr atom; Zn goes to a bridging F of the same Zr atom; Zn goes to a bridging F that isn't bonded to that Zr atom. 4 of the lowest paths were then tried in DFT. The record gives one that runs downhill from the gas if there is one, and otherwise the lowest, preferring those without side reactions. Each saddle has a negative curvature in DFT, and was followed down on both sides. A lower path, or another reaction altogether, may exist. Any barrier between the gas and the path's start wasn't searched for in DFT. Where a path's products lie above its saddle, it was ranked mostly by their energy in the potential. The potential also searched for deeper bound states, from about 30 starts in which the ligand had already passed. In r²SCAN+rVV10, none had a rise to the products over 0.1 eV above the path's largest.", "zero_point_terms": "They are harmonic, from the vibrations of 20 atoms at and around the reacting bonds, with all the others held. None is given for a value whose free molecule isn't wholly among those atoms.", "warnings": "The optimiser's points go through the program's interface for dynamics, which can warn of a trajectory's energy whenever the search jumps to an unrelated structure. A real change of electronic state at a given structure shows against its single point, and is then listed as a doubt."}, "known_errors": ["This sort missed our check against the temperatures at which chlorosilanes begin to exchange Cl for F on fluoride powders, which tests only an order. Over 14 cases, the path's highest point over the free reagent in r²SCAN+rVV10 put 16 of 22 like pairs (73%) in the measured order, where the mark was 75% and chance gives 50%. No other reagent or sort of surface was tested. Si(CH₃)₄, which doesn't react, lay above SiCl₄ on 5 of the 5 fluorides that have both values, where the mark was 5 of 6. No single step's measured barrier was found.", "A search with twice the effort and another seed led DFT to a highest saddle or a product over 0.1 eV lower in 8 of 28 repeated cases (by up to 1.19 eV), and to another sort of outcome in 3. On bare oxides alone, it found a lower one in 4 of 7. A finer k-mesh changed 14 cases' energies by 0.003 eV on average (0.4% of their mean size), and by at most 0.01.", "Molecules and crystals passed our check of the changes between like cases, against measured or tabulated enthalpies, which include the vibrations that these energies lack. r²SCAN+rVV10's mean errors, with their shares of the enthalpies' mean size, were 0.17 eV (5%) for 19 sublimations of halides, 0.10 eV (9%) for 13 gaseous dimers and adducts, 0.31 eV (33%) for 9 gas reactions that each exchange two to four F for Cl (half of it from InF₃ alone) and 0.33 eV (35%) for 4 reactions that form gaseous acetylacetonates. In the first two groups its values mostly lie above the enthalpies. On r²SCAN+rVV10's structures the four shares were 4, 8, 50 and 52% in HSE06-D3(BJ); 11, 10, 39 and 46% in rev-vdW-DF2; 43, 42, 41 and 53% in RPBE; 4, 5, 35 and 24% in ωB97M-V.", "Energies are electronic ones, extrapolated to no smearing, with no zero-point, thermal or entropy terms and no spin–orbit coupling. They hold for this slab and coverage, and the slab's size wasn't varied for this case."], "doubts": ["Some of these results are doubtful; see the notes after them."], "reacting_bonds": {"site_and_mechanism": "Zn goes to a terminal F that isn't bonded to that Zr atom", "bonds_to_form": ["C167–Zr161", "Zn166–F149"], "bonds_to_break": ["Zn166–C167"]}, "outcome": "One saddle was found on the path. The step's largest rise is from the adsorbed complex to the products apart.", "values": [{"quantity": "barrier", "definition": "The energy of the saddle less that of the adsorbed complex. The path itself starts 0.08 eV above the latter, and no barrier between those two was calculated.", "eV": {"r²SCAN+rVV10": 0.19, "HSE06-D3(BJ)": 0.31, "rev-vdW-DF2": 0.35, "RPBE": 0.53, "ωB97M-V": 0.16}, "agreement": "The slab's 4 methods with dispersion span 0.19 eV, or 100% of r²SCAN+rVV10's value.", "zero_point_term_to_add_eV": {"r²SCAN+rVV10": -0.02}}, {"quantity": "saddle's energy from the gas", "definition": "The energy of the saddle less that of the reactants apart. It's negative where the saddle lies below the gas's level.", "eV": {"r²SCAN+rVV10": -0.63, "HSE06-D3(BJ)": -0.48, "rev-vdW-DF2": -0.19, "RPBE": 0.87, "ωB97M-V": -0.55}, "agreement": "The slab's 4 methods with dispersion agree on the sign, and span 0.44 eV, or 70% of r²SCAN+rVV10's value. RPBE, without dispersion, has the opposite sign to r²SCAN+rVV10."}, {"quantity": "reverse barrier", "definition": "The energy of the saddle less that of the path's end.", "eV": {"r²SCAN+rVV10": 0.17, "HSE06-D3(BJ)": 0.19, "rev-vdW-DF2": 0.19, "RPBE": 0.18, "ωB97M-V": 0.17}, "agreement": "The slab's 4 methods with dispersion span 0.02 eV, or 12% of r²SCAN+rVV10's value.", "zero_point_term_to_add_eV": {"r²SCAN+rVV10": 0.0}}, {"quantity": "largest rise", "definition": "Each method's own largest rise from one state to a later one, between the reactants and the products, among the states that it calculated. In r²SCAN+rVV10 it's from the adsorbed complex to the products apart.", "eV": {"r²SCAN+rVV10": 2.45, "HSE06-D3(BJ)": 2.33, "rev-vdW-DF2": 2.04, "RPBE": 1.48, "ωB97M-V": 2.43}, "agreement": "The slab's 4 methods with dispersion span 0.41 eV, or 17% of r²SCAN+rVV10's value."}, {"quantity": "adsorption energy", "definition": "The energy of the adsorbed complex less that of the reactants apart. It's negative where the gas binds, before it reacts. Only places near the reacting sites were searched.", "eV": {"r²SCAN+rVV10": -0.82, "HSE06-D3(BJ)": -0.79, "rev-vdW-DF2": -0.54, "RPBE": 0.34, "ωB97M-V": -0.72}, "agreement": "The slab's 4 methods with dispersion agree on the sign, and span 0.28 eV, or 34% of r²SCAN+rVV10's value. RPBE, without dispersion, has the opposite sign to r²SCAN+rVV10."}, {"quantity": "reaction energy", "definition": "The energy of the products apart less that of the reactants apart. It's negative where the step releases energy. The surface after was relaxed from this path's end, and may not be in its lowest form.", "eV": {"r²SCAN+rVV10": 1.64, "HSE06-D3(BJ)": 1.55, "rev-vdW-DF2": 1.5, "RPBE": 1.48, "ωB97M-V": 1.7}, "agreement": "The slab's 4 methods with dispersion agree on the sign, and span 0.20 eV, or 12% of r²SCAN+rVV10's value. RPBE, without dispersion, has the same sign as r²SCAN+rVV10."}, {"quantity": "reaction energy before anything leaves", "definition": "The energy of the path's end less that of the reactants apart.", "eV": {"r²SCAN+rVV10": -0.8, "HSE06-D3(BJ)": -0.67, "rev-vdW-DF2": -0.37, "RPBE": 0.69, "ωB97M-V": -0.73}, "agreement": "The slab's 4 methods with dispersion agree on the sign, and span 0.43 eV, or 54% of r²SCAN+rVV10's value. RPBE, without dispersion, has the opposite sign to r²SCAN+rVV10."}, {"quantity": "desorption energy of what leaves", "definition": "The energy of the products apart less that of the path's end. It includes the surface's relaxation afterwards, and no barrier to it was searched for.", "eV": {"r²SCAN+rVV10": 2.44, "HSE06-D3(BJ)": 2.21, "rev-vdW-DF2": 1.87, "RPBE": 0.79, "ωB97M-V": 2.43}, "agreement": "The slab's 4 methods with dispersion agree on the sign, and span 0.57 eV, or 23% of r²SCAN+rVV10's value. RPBE, without dispersion, has the same sign as r²SCAN+rVV10."}, {"quantity": "reaction energy once the surface has settled", "definition": "The same equation's energy, with the surface after in the lowest form that a separate search found for the ligand on that atom. It was relaxed by DFT, at a cutoff of 570 eV throughout, and no path to it was calculated. This record's doubts don't cover that form. It counts from the lower form of the starting surface, and not from the path's own. Any moves count from a rebuilt surface, 0.06 eV below the prepared one in r²SCAN+rVV10, in which the Zr atom has 6 F as neighbours. r²SCAN+rVV10 chose those forms, and in rev-vdW-DF2, RPBE and HSE06-D3(BJ) the path's own starting surface is lower.", "eV": {"r²SCAN+rVV10": 0.83, "rev-vdW-DF2": 0.68, "RPBE": 0.37, "HSE06-D3(BJ)": 0.64, "ωB97M-V": 0.9}, "agreement": "The slab's 4 methods with dispersion agree on the sign, and span 0.26 eV, or 31% of r²SCAN+rVV10's value. RPBE, without dispersion, has the same sign as r²SCAN+rVV10."}], "rate_constants": {"about": "log₁₀ of rates in s⁻¹ over one saddle at one site, by harmonic transition-state theory. Each takes its method's energies, and r²SCAN+rVV10's quantum vibrations of the atoms that the zero-point terms cover, with those under 50 cm⁻¹ raised to that. The spread is that of the methods with dispersion. It isn't the whole error, since tunnelling, other paths, anharmonic motion and the other atoms' entropy are left out. None is given where a barrier is too low for the theory, or from a molecule that the method binds by under 3kT. They haven't been checked against measurements, and aren't rates of growth or etching.", "tables": [{"of": "From the adsorbed complex over the saddle. The molecule can desorb instead, so this doesn't rank gases by how readily they react. The products lie above this saddle, so the whole step can be far slower.", "rates": [{"celsius": 150, "log10_per_second": {"r²SCAN+rVV10": 10.2, "HSE06-D3(BJ)": 8.7, "rev-vdW-DF2": 8.2, "RPBE": null, "ωB97M-V": 10.5}, "spread_in_decades": 2.3}, {"celsius": 250, "log10_per_second": {"r²SCAN+rVV10": 10.6, "HSE06-D3(BJ)": 9.4, "rev-vdW-DF2": 9.0, "RPBE": null, "ωB97M-V": 10.8}, "spread_in_decades": 1.8}, {"celsius": 350, "log10_per_second": {"r²SCAN+rVV10": 10.9, "HSE06-D3(BJ)": 9.9, "rev-vdW-DF2": 9.5, "RPBE": null, "ωB97M-V": 11.1}, "spread_in_decades": 1.6}]}, {"of": "Backwards from the path's end over the saddle. The molecule can desorb instead, so this doesn't rank gases by how readily they react.", "rates": [{"celsius": 150, "log10_per_second": {"r²SCAN+rVV10": 10.2, "HSE06-D3(BJ)": 10.0, "rev-vdW-DF2": 10.1, "RPBE": 10.2, "ωB97M-V": 10.2}, "spread_in_decades": 0.2}, {"celsius": 250, "log10_per_second": {"r²SCAN+rVV10": 10.6, "HSE06-D3(BJ)": 10.5, "rev-vdW-DF2": 10.5, "RPBE": 10.6, "ωB97M-V": 10.6}, "spread_in_decades": 0.1}, {"celsius": 350, "log10_per_second": {"r²SCAN+rVV10": 10.9, "HSE06-D3(BJ)": 10.8, "rev-vdW-DF2": 10.8, "RPBE": 10.9, "ωB97M-V": 10.9}, "spread_in_decades": 0.1}]}]}, "states": {"about": "All of these are r²SCAN+rVV10's, unless a key names another method. An atom's number is its place in the cell, and a bonded neighbour is any atom within about 1.3 times the sum of the covalent radii, which at a saddle can be a mere contact. Energies count from the surface before the step, with any arriving gas far away. An imaginary wavenumber is from DFT's curvature along a direction that the optimiser's model gave, so its size is a lower limit. Stiff vibrations are the harmonic ones above 1300 cm⁻¹, of the atoms around the reacting bonds alone. A slab's gap and edges are those of the whole thin slab at its k-points, surface states and underside included, so they aren't the material's own. Where a molecule has no bound empty level, its LUMO is a state of its box. The dipole is the whole cell's, and is positive where its positive end is on top. A bond is called parted once it's over a fifth longer than at first, so its atoms can still be bonded neighbours.", "in_order": [{"state": "the surface before the step", "is": "a minimum", "bonded_neighbours_Å": {"F149": "Zr26 1.89", "Zr161": "F164 1.88, F162 1.89, F165 2.09, F146 2.10, F163 2.16, F141 2.16"}, "bader_charges_e": {"F149": -0.65, "Zr161": 2.86}, "gap_eV": {"r²SCAN+rVV10": 5.22, "HSE06-D3(BJ)": 6.74}, "band_edges_from_the_vacuum_eV": {"r²SCAN+rVV10": {"highest_filled": -10.55, "lowest_empty": -5.33}, "HSE06-D3(BJ)": {"highest_filled": -11.74, "lowest_empty": -4.99}}, "dipole_e_Å": -0.05}, {"state": "the arriving gas", "is": "a molecule of ZnC₄H₁₀", "lengths_Å": {"Zn166–C167": 1.93}, "bonded_neighbours_Å": {"Zn166": "C167 1.93, C174 1.93", "C167": "H169 1.10, H170 1.10, C168 1.53, Zn166 1.93"}, "bader_charges_e": {"Zn166": 0.78, "C167": -0.31}, "homo_lumo_gap_eV": {"r²SCAN+rVV10": 5.2, "HSE06-D3(BJ)": 5.56}}, {"state": "the adsorbed complex", "is": "a minimum off the path, the lowest that was found with the gas whole, which may lie at another site", "energy_eV": -0.82, "lengths_Å": {"Zn166–C167": 1.98, "C167–Zr161": 2.67, "Zn166–F149": 2.34}, "bonded_neighbours_Å": {"F149": "Zr26 1.94", "Zr161": "F164 1.89, F162 1.89, F146 2.11, F141 2.15, F165 2.20, F163 2.42, C167 2.67", "Zn166": "C174 1.93, C167 1.98", "C167": "H170 1.10, H169 1.10, C168 1.53, Zn166 1.98, Zr161 2.67"}, "bader_charges_e": {"F149": -0.71, "Zr161": 2.79, "Zn166": 0.89, "C167": -0.41, "sum over the atoms from the gas": 0.17}, "gap_eV": {"r²SCAN+rVV10": 1.33, "HSE06-D3(BJ)": 2.17}, "dipole_e_Å": 0.32}, {"state": "the path's start", "is": "a minimum", "energy_eV": -0.74, "lengths_Å": {"C167–Zr161": 2.51, "Zn166–F149": 2.45, "Zn166–C167": 2.08}, "other_bonds_since_the_reactants": "Zr161–H170 and F164–Zn166 formed"}, {"state": "the saddle", "is": "a saddle", "energy_eV": -0.63, "lengths_Å": {"C167–Zr161": 2.29, "Zn166–F149": 2.18, "Zn166–C167": 2.55}, "angles_deg": {"Zn166–C167–Zr161": 84, "C167–Zn166–F149": 90}, "imaginary_wavenumber_per_cm": 50, "bonded_neighbours_Å": {"F149": "Zr26 1.97, Zn166 2.18", "Zr161": "F162 1.89, F164 2.06, F146 2.11, F141 2.23, F165 2.24, F163 2.27, C167 2.29", "Zn166": "F164 1.92, F149 2.18, C174 1.93", "C167": "H169 1.10, H170 1.11, C168 1.53, Zr161 2.29"}, "bader_charges_e": {"F149": -0.73, "Zr161": 2.73, "Zn166": 1.06, "C167": -0.48}, "gap_eV": {"r²SCAN+rVV10": 1.86, "HSE06-D3(BJ)": 2.76}, "dipole_e_Å": 0.39, "other_bonds_since_the_reactants": "F164–Zn166 formed"}, {"state": "the path's end", "is": "a minimum", "energy_eV": -0.8, "lengths_Å": {"C167–Zr161": 2.22, "Zn166–F149": 2.18, "Zn166–C167": 3.8}, "bonded_neighbours_Å": {"F149": "Zr26 1.97, Zn166 2.18", "Zr161": "F162 1.89, F164 2.08, F146 2.14, F141 2.24, F163 2.29, F165 2.31, C167 2.22", "Zn166": "F164 1.91, F149 2.18, C174 1.93", "C167": "H169 1.10, H170 1.10, C168 1.52, Zr161 2.22"}, "bader_charges_e": {"F149": -0.72, "Zr161": 2.68, "Zn166": 1.09, "C167": -0.4}, "gap_eV": {"r²SCAN+rVV10": 1.36, "HSE06-D3(BJ)": 2.35}, "dipole_e_Å": 0.32, "other_bonds_since_the_reactants": "F164–Zn166 formed"}, {"state": "the surface after the step", "is": "a minimum", "lengths_Å": {"C167–Zr161": 2.25}, "bonded_neighbours_Å": {"Zr161": "F162 1.89, F164 1.89, F146 2.29, F165 2.30, F163 2.33, F141 2.64, C167 2.25", "C167": "H170 1.10, H169 1.10, C168 1.52, Zr161 2.25"}, "bader_charges_e": {"Zr161": 2.64, "C167": -0.39}, "gap_eV": {"r²SCAN+rVV10": 1.22, "HSE06-D3(BJ)": 2.15}, "band_edges_from_the_vacuum_eV": {"r²SCAN+rVV10": {"highest_filled": -6.74, "lowest_empty": -5.52}, "HSE06-D3(BJ)": {"highest_filled": -7.36, "lowest_empty": -5.21}}, "dipole_e_Å": -0.2, "other_bonds_since_the_reactants": "F141–Zr161 parted"}, {"state": "the leaving gas", "is": "a molecule of ZnC₂H₅F", "lengths_Å": {"Zn166–F149": 1.74}, "stiff_vibrations_per_cm": [1447, 3029, 3064], "bonded_neighbours_Å": {"F149": "Zn166 1.74", "Zn166": "F149 1.74, C174 1.90"}, "bader_charges_e": {"F149": -0.73, "Zn166": 0.99}, "homo_lumo_gap_eV": {"r²SCAN+rVV10": 6.21, "HSE06-D3(BJ)": 6.72}}]}, "structures": {"about": "Positions in Å of the reacting groups and the atoms that hold them, with the vacuum along +z. The minima and saddles are r²SCAN+rVV10's. The slab is periodic in its plane, so two bonded atoms may be printed a cell apart.", "the path's start": "Zr26 12.34 7.25 17.12; F141 8.09 9.56 18.63; F146 10.51 7.78 18.14; F149 12.89 7.68 18.93; Zr161 9.65 8.65 19.85; F162 8.40 8.92 21.24; F163 10.59 10.40 18.79; F164 10.49 7.05 20.66; F165 8.28 7.04 19.27; Zn166 12.26 8.09 21.26; C167 11.19 9.87 21.42; C168 12.31 10.91 21.26; H169 11.02 9.67 22.49; H170 10.25 10.39 21.17; H171 12.51 11.12 20.21; H172 13.25 10.57 21.70; H173 12.04 11.85 21.75; C174 13.77 7.11 21.96; C175 13.77 5.64 21.52; H176 13.77 7.19 23.05; H177 14.67 7.61 21.61; H178 13.79 5.55 20.43; H179 12.88 5.11 21.87; H180 14.64 5.11 21.90", "the saddle": "Zr26 12.32 7.23 17.10; F141 8.05 9.59 18.67; F146 10.47 7.77 18.09; F149 12.77 7.42 19.01; Zr161 9.66 8.61 19.85; F162 8.42 8.87 21.26; F163 10.54 10.43 18.82; F164 10.39 6.80 20.51; F165 8.20 7.01 19.26; Zn166 12.20 7.03 21.08; C167 11.27 9.40 21.28; C168 12.65 9.98 20.96; H169 11.26 8.94 22.27; H170 10.58 10.25 21.42; H171 12.66 10.46 19.98; H172 13.44 9.22 20.94; H173 12.96 10.73 21.69; C174 13.68 6.47 22.19; C175 14.13 5.04 21.91; H176 13.38 6.59 23.23; H177 14.49 7.18 22.01; H178 14.44 4.91 20.87; H179 13.33 4.32 22.11; H180 14.98 4.77 22.54", "the path's end": "Zr26 12.32 7.23 17.08; F141 8.07 9.59 18.64; F146 10.50 7.78 18.13; F149 12.80 7.31 18.99; Zr161 9.66 8.64 19.90; F162 8.27 8.82 21.18; F163 10.58 10.44 18.82; F164 10.61 6.93 20.61; F165 8.25 6.91 19.31; Zn166 12.32 6.10 20.73; C167 11.00 9.60 21.40; C168 12.50 9.61 21.17; H169 10.74 9.14 22.36; H170 10.60 10.62 21.43; H171 12.77 9.96 20.18; H172 12.94 8.61 21.28; H173 13.03 10.26 21.89; C174 13.90 5.34 21.52; C175 14.16 3.89 21.11; H176 13.84 5.43 22.61; H177 14.73 5.98 21.20; H178 14.22 3.79 20.02; H179 13.37 3.22 21.46; H180 15.11 3.54 21.52"}, "notes_on_the_results": {"doubts": ["Another proposed path, which might be lower, came to nothing in DFT. The path has a hump, at which no saddle was found.", "The highest saddle lies 1.0 eV above the top of the potential's best path. Either the potential is that far off here, or DFT has lost a lower route.", "This path leaves the surface 0.87 eV above its lowest form, so its reaction energy, and any rise to its products, overstate what the exchange has to cost from this start."]}, "run_times": ["search for a molecule's low forms with the learned potential OrbMol-v2, 2 runs (9 to 15 atoms): 17 to 43 s each on 8 vCPUs (AMD EPYC, Intel Xeon).", "search for the step's paths with the learned potential PET-MAD and D3(BJ) (180 atoms): 10,351 s on 16 vCPUs (AMD EPYC).", "r²SCAN+rVV10 relaxation, with the learned potential PET-MAD choosing the steps, 13 runs (165 to 180 atoms): 95 to 1,390 s each on 16 vCPUs (AMD EPYC, AMD EPYC 9755, Intel Xeon, Intel Xeon 6975P-C).", "r²SCAN+rVV10 single point, with a search for lower electronic states, 16 runs (165 to 180 atoms): 158 to 577 s each on 16 vCPUs (AMD EPYC, AMD EPYC 9755, Intel Xeon, Intel Xeon 6975P-C).", "r²SCAN+rVV10 relaxation of a molecule in the DFT code, with the learned potential PET-MAD choosing the steps, 3 runs (9 to 15 atoms): 20 to 74 s each on 8 vCPUs (AMD EPYC, AMD EPYC 9755, Intel Xeon).", "r²SCAN+rVV10 single point of a molecule in the DFT code, with a search for lower electronic states, 5 runs (9 to 15 atoms): 27 to 74 s each on 8 vCPUs (AMD EPYC, AMD EPYC 9755, Intel Xeon).", "r²SCAN+rVV10 search for saddles and their ends in the DFT code, with the learned potential PET-MAD choosing the steps (180 atoms): 8,737 s on 16 vCPUs (AMD EPYC).", "rev-vdW-DF2 single point of a molecule in the DFT code, with a search for lower electronic states, 4 runs (9 to 15 atoms): 21 to 61 s each on 8 vCPUs (AMD EPYC, AMD EPYC 9755, Intel Xeon).", "RPBE single point of a molecule in the DFT code, with a search for lower electronic states, 4 runs (9 to 15 atoms): 14 to 46 s each on 8 vCPUs (AMD EPYC, AMD EPYC 9755, Intel Xeon).", "HSE06-D3(BJ) single point of a molecule in the DFT code, with a search for lower electronic states, 2 runs (9 to 15 atoms): 34 to 109 s each on 8 vCPUs (AMD EPYC 9755, Intel Xeon).", "ωB97M-V single point of a molecule in the DFT code, with a search for lower electronic states, 2 runs (9 to 15 atoms): 128 to 236 s each on 8 vCPUs (AMD EPYC 9755, Intel Xeon).", "rev-vdW-DF2 single point, with a search for lower electronic states, 3 runs (165 to 171 atoms): 61 to 425 s each on 16 vCPUs (AMD EPYC, AMD EPYC 9755, Intel Xeon).", "RPBE single point, with a search for lower electronic states, 3 runs (165 to 171 atoms): 44 to 146 s each on 16 vCPUs (AMD EPYC, AMD EPYC 9755).", "HSE06-D3(BJ) single point, with a search for lower electronic states (165 atoms): 18 s on one H200.", "ωB97M-V single point, with a search for lower electronic states (165 atoms): 57 s on one H200.", "rev-vdW-DF2 single points on 4 structures in the DFT code, with a search for lower electronic states (180 atoms): 664 s on 16 vCPUs (AMD EPYC 9755).", "RPBE single points on 4 structures in the DFT code, with a search for lower electronic states (180 atoms): 448 s on 16 vCPUs (Intel Xeon 6975P-C).", "HSE06-D3(BJ) single points on 4 structures in the DFT code, with a search for lower electronic states (180 atoms): 103 s on one H100.", "ωB97M-V single points on 4 structures in the DFT code, with a search for lower electronic states (180 atoms): 259 s on one H100.", "r²SCAN+rVV10 force constants by finite differences in the DFT code, 5 runs (165 to 180 atoms): 730 to 3,524 s each on 16 vCPUs (AMD EPYC, AMD EPYC 9755, Intel Xeon 6975P-C).", "r²SCAN+rVV10 force constants by finite differences in the DFT code, 2 runs (9 to 15 atoms): 182 to 978 s each on 8 vCPUs (AMD EPYC 9755, Intel Xeon).", "search for bound states with the learned potential PET-MAD and D3(BJ) (180 atoms): 632 s on 16 vCPUs (Intel Xeon).", "search for low forms with the learned potential PET-MAD and D3(BJ), 3 runs (160 to 171 atoms): 2,182 to 4,687 s each on 16 vCPUs (AMD EPYC, Intel Xeon).", "search for low forms with the learned potential PET-MAD and D3(BJ) (165 atoms): 3,458 s on 32 vCPUs (AMD EPYC).", "HSE06-D3(BJ) single point, with a search for lower electronic states, 2 runs (165 to 171 atoms): 23 to 31 s each on one H100.", "ωB97M-V single point, with a search for lower electronic states, 2 runs (165 to 171 atoms): 79 to 87 s each on one H100.", "r²SCAN+rVV10 relaxation of a molecule in the DFT code, with the learned potential OrbMol-v2 choosing the steps, 2 runs (9 to 15 atoms): 21 s each on 16 vCPUs (AMD EPYC).", "HSE06-D3(BJ) single point of a molecule in the DFT code, with a search for lower electronic states, 2 runs (9 to 15 atoms): 10 to 13 s each on one H200.", "ωB97M-V single point of a molecule in the DFT code, with a search for lower electronic states, 2 runs (9 to 15 atoms): 15 to 20 s each on one H200."]}